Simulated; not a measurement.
{"formula": "C5H10N2O8Zn", "space_group": "P-1", "property": "effective masses", "method": {"name": "r²SCAN+rVV10 without spin–orbit coupling or phonons, as the bare bands' conductivity masses, averaged over each edge's carriers at 300 K", "program": "The DFT code and BoltzTraP2 26.3.1"}, "notes": ["A carrier's mass is the harmonic mean over directions.", "The distance to the next band is the least at one k-point, among the states within 0.1 eV of the edge.", "A density-of-states mass gives the effective density of states at 300 K, and can lie under the conductivity mass where a band isn't parabolic.", "Values are capped at 50 mₑ. A heavier mass is only rough, and the interpolation's noise can make it far too light.", "Coordinates of k are in the reciprocal axes of the conventional cell.", "The remaining notes are on the crystal's structure and ground state.", "In a crystal of molecules, the gap in r²SCAN+rVV10 was typically 35 to 45% narrower than by G₀W₀ in our tests."], "caution": "Some of these results are doubtful; see the notes after them.", "values": {"electron_mass_mₑ": 5.3, "electron_masses_by_direction_mₑ": {"at 18° from the normal to the bc plane": 2.5, "at 15° from b": 6.0, "normal to the ab plane": "over 50"}, "electron_density_of_states_mass_mₑ": 5.1, "effective_density_of_conduction_states_at_300_K_per_cm3": 2.9e+20, "conduction_bottom_at": "zone-boundary point k = (0.5, 0.5, 0.5)", "distance_to_the_next_conduction_band_eV": 0.24, "hole_mass_mₑ": 18, "hole_masses_by_direction_mₑ": {"at 28° from the normal to the bc plane": 11, "at 12° from [111]": 17, "at 12° from [01−1]": 50}, "hole_density_of_states_mass_mₑ": 11, "effective_density_of_valence_states_at_300_K_per_cm3": 9.1e+20, "valence_top_at": "zone-boundary point k = (0.5, 0.5, 0)", "distance_to_the_next_valence_band_eV": 0.04}, "structure": {"cell": {"a": 6.071, "b": 7.546, "c": 10.811, "alpha": 86.37, "beta": 80.17, "gamma": 78.97}, "sites": [["N", "2i", 0.1368, 0.2159, 0.3369], ["N", "2i", 0.2367, 0.1577, 0.4351], ["H", "2i", 0.1069, 0.9249, 0.1441], ["H", "2i", 0.1843, 0.257, 0.8913], ["H", "2i", 0.1711, 0.6018, 0.1957], ["H", "2i", 0.2569, 0.6402, 0.4236], ["H", "2i", 0.2346, 0.4428, 0.9175], ["H", "2i", 0.2823, 0.9474, 0.0188], ["H", "2i", 0.3218, 0.7638, 0.8719], ["H", "2i", 0.3986, 0.0827, 0.4208], ["H", "2i", 0.4108, 0.4994, 0.2195], ["H", "2i", 0.3963, 0.9376, 0.8056], ["Zn", "2i", 0.2241, 0.2592, 0.1365], ["C", "2i", 0.0724, 0.6963, 0.6168], ["C", "2i", 0.0984, 0.2052, 0.5447], ["C", "2i", 0.1055, 0.6993, 0.4856], ["C", "2i", 0.1749, 0.1517, 0.6665], ["C", "2i", 0.2234, 0.6176, 0.7076], ["O", "2i", 0.0481, 0.2175, 0.7645], ["O", "2i", 0.136, 0.6402, 0.8245], ["O", "2i", 0.1894, 0.0094, 0.0923], ["O", "2i", 0.2544, 0.3169, 0.9479], ["O", "2i", 0.299, 0.5087, 0.1612], ["O", "2i", 0.3589, 0.0424, 0.6665], ["O", "2i", 0.4203, 0.5405, 0.6699], ["O", "2i", 0.4208, 0.8511, 0.8775]], "relaxed_in": "r²SCAN+rVV10", "starting_structure": "a measured one from the Crystallography Open Database"}, "ground_state": {"method": "r²SCAN+rVV10", "program": "dft", "energy_above_hull_meV_per_atom": 120, "magnetic_order": "none"}, "notes_on_the_results": {"notes": ["Electrons, whose edge lies at the zone-boundary point k = (0.5, 0.5, 0.5): 2.55 mₑ at 18° from the normal to the bc plane, 5.98 at 15° from b and 100 normal to the ab plane, with a harmonic mean of 5.27. Their density-of-states mass, with all bands and valleys, is 5.09 mₑ. At the edge's own wavevector, the next band lies 0.47 eV higher. Among the states within 0.1 eV of the edge, that vertical distance falls to about 0.24 eV.", "HSE06 puts the valence top at zone-boundary point k = (0, 0.5, 0.5), so the holes' masses may differ from these."], "on_the_method": {"known_error": "We have no test on crystals of molecules or on bands as narrow as its electrons' and holes', whose masses depend strongly on the functional, and whose real carriers often hop as small polarons."}}, "run_times": {"this_property": ["r²SCAN+rVV10 single point with band energies, 4 runs (52 atoms, 24 k-points): from 23 s (bands at 280 k-points) to 68 s (bands at 320 k-points) on 16 vCPUs, summing to 2.6 min.", "BoltzTraP2, band interpolation and Boltzmann transport (52 atoms, 10 bands, 309 irreducible k-points): 4 s on 4 vCPUs (AMD EPYC).", "Together these used 42 vCPU-minutes."]}}